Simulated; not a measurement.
{"formula": "Sc6FeCu5", "space_group": "Immm", "property": "relaxed structure and formation energy", "method": {"name": "r²SCAN", "program": "dft", "known_error": "On magnetic metals in our tests, it missed measured formation enthalpies by 0.08 eV per atom and volumes by 2% on average. Its competing phases and elements may have used any of our builds. Put on one zero, their energies agreed within 0.13 meV per atom in nine of ten, but about one magnetic run in fifty ended in another state."}, "notes": ["A learned potential took the relaxation's first steps, and DFT finished it. No distortion of lower symmetry was looked for, except any that an order of spins or orbitals brings, so the crystal may be unstable against one.", "The hull is built from a list of measured and predicted phases of these elements, in the same method. Most of those were relaxed by a learned potential and then loosely by DFT, which in a few left the potential's cell as it was.", "In our tests the cohesive energies of 22 transition metals missed by 0.4 eV per atom on average, and a compound carries its elements' errors in proportion.", "The states at the Fermi level are averaged over about 0.1 eV.", "A label such as Sc1 counts that element's sites, in the structure's order.", "The formation energy is relative to hcp Sc (ferromagnetic in r²SCAN, unlike the real metal; the moments lower that metal by about 40 meV per Sc atom), ferromagnetic bcc Fe and fcc Cu.", "Our list of phases has no other structure of this formula, so none was compared.", "r²SCAN puts the magnetic metals Cr, Fe and Co too low in energy beside many of their compounds, so one that has been made can seem unstable, most of all where that element is among its competing phases. In our tests, the formation energies of CoSb, Co₂P, Zr₂Co, HfCo₂, FeGe, FeSi and Cr₃Si lay about 0.1 to 0.2 eV per atom above measured ones, but those of Pt's alloys with Cr or Fe (CrPt₃, FePt, FePt₃ and Fe₃Pt) lay about as far below.", "r²SCAN can give a metal moments that are too large, or that the real one lacks, and can choose the wrong order."], "structure": {"cell": {"a": 4.567, "b": 6.426, "c": 13.721}, "sites": [["Sc", "4g", 0, 0.2436, 0], ["Sc", "8l", 0, 0.2535, 0.3359], ["Fe", "2b", 0, 0.5, 0.5], ["Cu", "2c", 0.5, 0.5, 0], ["Cu", "4i", 0, 0, 0.165], ["Cu", "4j", 0.5, 0, 0.3329]], "relaxed_in": "r²SCAN", "before_relaxation": {"source": "a calculated one from the Alexandria database", "space_group": "Immm", "cell": {"a": 4.571, "b": 6.487, "c": 13.697}, "sites": [["Sc", "4g", 0, 0.2391, 0], ["Sc", "8l", 0, 0.256, 0.3378], ["Fe", "2b", 0, 0.5, 0.5], ["Cu", "2c", 0.5, 0.5, 0], ["Cu", "4i", 0, 0, 0.1666], ["Cu", "4j", 0.5, 0, 0.3343]]}}, "values": {"formation_energy_eV_per_atom": -0.203, "energy_above_hull_meV_per_atom": 46, "cohesive_energy_eV_per_atom": 4.23, "band_gap_eV": 0.0, "states_at_fermi_level_per_eV_per_atom": 0.77, "unenhanced_sommerfeld_coefficient_mJ_per_K2_per_mol_of_atoms": 1.81, "density_g_per_cm3": 5.31, "volume_Å3_per_atom": 16.78, "magnetic_order": "antiferromagnetic", "kind_of_order_is_decided_in_this_method": true, "net_moment_μB_per_formula_unit": 0.0, "dimensions_of_bonding": 3, "is_polar": false, "nearest_neighbours_Å": {"Sc–Cu": 2.75, "Sc–Fe": 2.75}, "neighbours": {"Sc1": "6 Cu (2 at 2.75 and 4 at 2.82 Å), 2 Fe at 2.77 Å and 6 Sc (1 at 3.13, 4 at 3.21 and 1 at 3.30 Å)", "Sc2": "1 Fe at 2.75 Å, 7 Cu at 2.78 to 2.85 Å and 6 Sc at 3.17 to 3.28 Å", "Fe": "8 Sc (4 at 2.75 and 4 at 2.77 Å) and 6 Cu (2 at 3.21 and 4 at 3.22 Å)", "Cu1": "8 Sc (4 at 2.78 and 4 at 2.82 Å), 2 Fe at 3.21 Å and 4 Cu at 3.24 Å", "Cu2": "8 Sc (2 at 2.75, 4 at 2.78 and 2 at 2.85 Å), 4 Cu (2 at 3.21 and 2 at 3.24 Å) and 2 Fe at 3.22 Å", "Cu3": "8 Sc (4 at 2.80, 2 at 2.81 and 2 at 2.82 Å) and 6 Cu (2 at 3.21 and 4 at 3.24 Å)"}, "lowest_mixture_of_other_formulas": [{"formula": "ScCu", "space_group": "Pm-3m", "share_of_atoms": 0.75, "formation_energy_eV_per_atom": -0.27, "structure_is_from": "the Materials Project"}, {"formula": "Sc2Cu", "space_group": "Pnma", "share_of_atoms": 0.125, "formation_energy_eV_per_atom": -0.205, "structure_is_by_analogy": true}, {"formula": "ScFe2", "space_group": "Fd-3m", "share_of_atoms": 0.125, "formation_energy_eV_per_atom": -0.164, "structure_is_from": "the Materials Project"}], "energy_above_that_mixture_meV_per_atom": 46}, "notes_on_the_results": {"notes": ["The relaxed crystal is itself among the listed phases, one from Alexandria."]}, "run_times": {"relaxation_and_ground_state": ["The learned potential PET-OMat, first guess at the structure, which DFT may not use (12 atoms): 9 s on 4 vCPUs (AMD EPYC).", "r²SCAN single point, 4 runs (12 atoms): from 10 s (160 k-points, light settings) to 26 s (160 k-points, spin-polarised, light settings) on 4 vCPUs (AMD EPYC), summing to 73 s.", "r²SCAN single point, 14 runs (spin-polarised): from 10 s (12 atoms, 240 k-points, light settings) to 78 s (24 atoms, 120 k-points, light settings) on 16 vCPUs (AMD EPYC), summing to 7.3 min.", "r²SCAN relaxation, 4 runs (spin-polarised): from 20 s (12 atoms, 192 k-points, 5 steps) to 2.8 min (24 atoms, 100 k-points, 6 steps) on 16 vCPUs (AMD EPYC), summing to 5.0 min.", "r²SCAN single point with band energies (24 atoms, 240 k-points, bands at 172 k-points, spin-polarised): 2.5 min on 16 vCPUs (AMD EPYC).", "Together these used 4.0 vCPU-hours."]}}